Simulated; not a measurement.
{"material": "amorphous SiO₂/largely crystalline HfO₂ with an oxide layer of 50% Ac and 50% P", "family": "dipole layers between amorphous silica and largely crystalline hafnia", "design": {"dopant": "P", "codopant": "Ac", "share": 50}, "added_cations_1e14_per_cm2": {"Ac": 3.63, "P": 3.63}, "method": "Learned potentials made this structure. NEP89 quenched the two films, and PET-MAD relaxed them, and then, with every mass set to 25 u, melted the middle of the stack at 5000 K, held it at 3200 K for 4.5 ps, cooled it to 1400 K in 9 ps and then to 100 K, and relaxed it. r²SCAN at 500 eV (PAW, Γ point, dipole correction) then relaxed it for up to 12 steps, towards 0.12 eV/Å. Atoms tagged 0 stayed where the potentials put them, and those tagged 2 moved as one body. The undoped stacks' and crystalline oxides' values were calculated beforehand in the DFT code, with the same PAW files. A threshold shift is the vacuum step of a blank, which is the same stack with a layer of HfO₂, less this stack's. In trials with P alone, no chain of bonds joined the silica to the hafnia in 3 of 16 cells. The shift of such a cell is that of two separate faces with the oxide between them, and not of a bonded gate stack.", "check_against_measurements": "This method missed its check: for six elements, differences between mean shifts were 0.32 V off, where 0.25 was allowed and predicting no change gives 0.44. That supports a large change's direction, and not its size. The other quantities are unchecked. No measured shift was compared for Ac. No measured shift was compared for P.", "limits": "There is no silicon channel, gate metal or fixed charge, and the layer was put at the interface by hand. The potentials have no explicit long-range electrostatics. PET-MAD's energies favour large dipoles more than r²SCAN's do, so it probably exaggerates differences between layers. The slab's free faces can set its gap. The melt's height is fixed by an assumed volume for each oxide, which the added thickness mostly repeats.", "note": "This is one small glass. Its step scatters from glass to glass by 0.6 to 1.2 V, depending on the layer, so only the mean of many is a prediction. A state's shares are as the DFT code divides it among the atoms, and another division would give other shares.", "zero_of_the_shifts": "The blank only adds HfO₂ to HfO₂, which should shift nothing, yet its vacuum step lies 0.26 ± 0.05 V from that of the stack with no layer, for an unknown cause. So the zero of these shifts is unsure by about that much, and those from the blank were mostly more negative than the measured ones.", "threshold_shift_of_all_cells_V": {"mean": -0.328, "standard_error": 0.091, "cells": 127, "mean_from_the_stack_with_no_layer": -0.067}, "r2SCAN": {"vacuum_step_hafnia_less_silica_eV": -0.815, "slab_gap_eV": 4.374, "highest_filled_state_shares": {"O": 0.94, "Si": 0.0, "Hf": 0.06, "P": 0.0, "Ac": 0.0}, "lowest_empty_state_shares": {"O": 0.39, "Si": 0.0, "Hf": 0.61, "P": 0.0, "Ac": 0.0}, "threshold_shift_V": -0.83, "largest_force_left_eV_per_angstrom": 0.112, "dopants": {"Ac": {"effective_coordination_number": 5.38, "oxygen_bond_angstrom": 2.516, "share_of_its_oxygens_on_Si": 0.28, "share_of_its_oxygens_on_Hf": 0.28}, "P": {"effective_coordination_number": 3.88, "oxygen_bond_angstrom": 1.537, "share_of_its_oxygens_on_Si": 0.13, "share_of_its_oxygens_on_Hf": 0.4}}, "Si_O_Si_bridges": 45, "oxygens_on_one_Si": 6, "O_O_bonds": 0}, "structure_from_the_learned_potentials": {"cell_angstrom": [10.5, 10.5, 30.0], "elements": "O O O O O O Si Si Si O O O Si O Si Si Si Si O O O O O Si O O O Si O O Si O O O Si O O O Si O O Si O O O O O Si Si O Si O O O O O Si O O Si O Si O Si Si Si O O Si O O O O Hf Hf O Hf Hf O O Hf O O O Hf O O O O O O O Hf O Hf O O O O O Hf Hf O O O Hf Hf Hf O Hf O Hf O O O Hf O Hf O O O O O Hf O O O O O Hf O O Hf O Hf O O O Hf O O Hf Hf O O O O P O O P O Ac O Ac O P O P O O O O O Ac O O Ac", "tags": "110011000000110100011000011101011011011011000001000010111000010101010111122221121222212121222121212221222112111121121212212111122212111111112212111111111111111111111111", "positions_angstrom": [[0.752, 5.672, 11.983], [2.862, 4.474, 9.86], [2.245, 6.961, 5.842], [9.739, 0.756, 5.055], [1.196, 0.255, 11.966], [7.329, 10.197, 9.826], [4.377, 3.445, 6.623], [8.325, 4.834, 6.403], [2.793, 5.748, 6.77], [3.972, 4.904, 5.991], [1.731, 2.239, 8.693], [9.006, 8.667, 5.383], [5.095, 10.009, 11.721], [5.23, 8.45, 11.759], [6.05, 4.673, 8.631], [7.831, 0.345, 11.231], [5.438, 9.182, 6.459], [8.047, 7.608, 6.18], [8.058, 1.578, 6.826], [2.726, 2.19, 11.087], [2.904, 6.84, 10.759], [2.16, 9.079, 7.592], [0.265, 2.458, 6.632], [9.608, 6.411, 8.414], [4.755, 3.789, 8.183], [7.023, 3.984, 9.765], [2.597, 7.125, 13.325], [0.25, 9.656, 11.253], [3.973, 8.956, 5.784], [8.826, 4.358, 11.751], [6.451, 1.424, 6.703], [7.981, 1.951, 11.159], [4.45, 3.286, 14.087], [10.213, 9.863, 7.262], [10.176, 4.913, 11.048], [0.462, 3.62, 10.462], [1.187, 9.284, 5.184], [5.234, 5.798, 9.582], [2.542, 1.072, 12.218], [9.506, 5.06, 7.516], [9.597, 5.975, 9.954], [6.135, 3.641, 14.027], [5.422, 9.258, 8.102], [1.712, 4.614, 7.242], [3.032, 2.526, 6.509], [6.487, 8.022, 6.053], [5.645, 2.652, 5.991], [3.573, 5.914, 9.579], [9.346, 2.083, 5.965], [3.34, 6.514, 8.082], [2.411, 8.58, 6.056], [6.914, 4.845, 7.25], [6.565, 0.109, 12.308], [8.411, 7.38, 7.789], [0.501, 9.626, 9.664], [9.212, 10.089, 11.616], [1.958, 3.145, 10.036], [0.404, 7.352, 8.185], [8.251, 6.157, 5.466], [1.647, 2.975, 7.264], [6.047, 0.08, 5.9], [1.744, 6.975, 11.989], [5.942, 1.275, 8.236], [7.526, 3.513, 11.246], [10.173, 9.781, 5.641], [5.892, 10.427, 9.088], [8.738, 3.546, 5.482], [4.818, 0.138, 10.26], [0.667, 8.96, 8.206], [6.374, 3.763, 12.38], [0.699, 8.208, 11.784], [3.818, 0.112, 12.537], [2.383, 1.919, 13.61], [2.055, 4.356, 23.413], [9.052, 4.35, 23.419], [0.303, 0.215, 23.121], [0.309, 6.94, 24.514], [7.214, 7.852, 20.803], [6.966, 1.138, 19.712], [7.306, 5.466, 23.134], [8.872, 0.017, 19.549], [7.306, 0.216, 23.128], [5.558, 5.796, 24.945], [0.288, 2.937, 22.93], [3.805, 1.687, 24.514], [2.122, 4.098, 21.31], [2.053, 0.547, 24.931], [7.346, 9.135, 19.221], [5.552, 2.984, 24.898], [2.119, 9.35, 21.294], [2.064, 8.24, 24.877], [3.822, 8.189, 22.926], [0.3, 1.688, 24.513], [5.545, 9.199, 21.116], [3.813, 6.942, 24.513], [0.142, 4.423, 19.263], [9.059, 8.237, 24.891], [5.448, 6.611, 20.984], [2.059, 5.8, 24.937], [2.047, 2.987, 24.88], [5.559, 9.602, 23.409], [0.329, 8.108, 20.794], [9.055, 0.542, 24.939], [3.808, 0.216, 23.119], [5.563, 8.238, 24.889], [7.512, 2.738, 20.82], [5.509, 10.232, 19.247], [5.558, 4.351, 23.422], [5.582, 3.769, 21.2], [3.639, 2.748, 20.954], [6.076, 8.201, 14.752], [5.61, 5.135, 19.578], [5.55, 0.542, 24.937], [9.301, 1.689, 20.584], [1.89, 6.91, 20.748], [7.302, 1.688, 24.521], [9.045, 6.815, 21.025], [9.054, 9.601, 23.412], [1.933, 1.568, 21.221], [9.062, 5.794, 24.943], [3.813, 2.938, 22.933], [9.05, 0.336, 17.49], [3.81, 5.464, 23.129], [2.176, 0.287, 19.705], [2.716, 5.002, 17.24], [4.21, 0.992, 20.204], [7.401, 4.043, 19.304], [9.046, 2.985, 24.897], [7.301, 2.935, 22.936], [2.057, 9.606, 23.406], [8.957, 9.359, 21.249], [0.305, 5.463, 23.128], [3.628, 7.808, 20.759], [3.972, 3.587, 19.125], [2.574, 2.933, 17.825], [9.05, 4.129, 21.279], [0.353, 9.786, 19.456], [5.51, 9.931, 17.251], [0.44, 3.061, 20.718], [1.185, 2.13, 18.971], [0.303, 8.187, 22.928], [7.311, 6.942, 24.52], [9.031, 5.432, 19.558], [7.312, 8.186, 22.931], [8.963, 10.158, 15.093], [4.07, 7.055, 16.453], [0.718, 10.186, 16.292], [9.735, 10.011, 16.381], [2.651, 2.849, 15.799], [6.88, 2.435, 14.707], [3.887, 5.916, 17.46], [4.169, 0.963, 15.11], [6.581, 0.118, 15.128], [6.3, 5.144, 14.618], [4.905, 6.784, 13.247], [5.28, 5.156, 17.43], [3.46, 2.238, 14.689], [7.158, 6.507, 19.085], [10.294, 7.237, 17.35], [9.374, 6.057, 16.986], [3.565, 9.136, 19.142], [3.971, 6.451, 18.934], [1.169, 7.459, 16.844], [3.031, 0.947, 17.827], [6.935, 6.778, 16.446], [9.356, 8.469, 16.831], [10.184, 7.239, 18.899], [3.066, 9.391, 16.571]]}, "structure_after_r2SCAN": {"cell_angstrom": [10.5, 10.5, 30.0], "elements": "O O O O O O Si Si Si O O O Si O Si Si Si Si O O O O O Si O O O Si O O Si O O O Si O O O Si O O Si O O O O O Si Si O Si O O O O O Si O O Si O Si O Si Si Si O O Si O O O O Hf Hf O Hf Hf O O Hf O O O Hf O O O O O O O Hf O Hf O O O O O Hf Hf O O O Hf Hf Hf O Hf O Hf O O O Hf O Hf O O O O O Hf O O O O O Hf O O Hf O Hf O O O Hf O O Hf Hf O O O O P O O P O Ac O Ac O P O P O O O O O Ac O O Ac", "tags": "110011000000110100011000011101011011011011000001000010111000010101010111122221121222212121222121212221222112111121121212212111122212111111112212111111111111111111111111", "positions_angstrom": [[0.72, 5.662, 11.989], [2.881, 4.457, 9.845], [2.245, 6.961, 5.842], [9.739, 0.756, 5.055], [1.184, 0.263, 11.955], [7.36, 10.17, 9.788], [4.377, 3.445, 6.623], [8.325, 4.834, 6.403], [2.793, 5.748, 6.77], [3.972, 4.904, 5.991], [1.731, 2.239, 8.693], [9.006, 8.667, 5.383], [5.11, 9.956, 11.731], [5.2, 8.397, 11.806], [6.05, 4.673, 8.631], [7.84, 0.301, 11.215], [5.438, 9.182, 6.459], [8.047, 7.608, 6.18], [8.058, 1.578, 6.826], [2.694, 2.212, 11.133], [2.865, 6.818, 10.738], [2.16, 9.079, 7.592], [0.265, 2.458, 6.632], [9.608, 6.411, 8.414], [4.755, 3.789, 8.183], [7.022, 3.962, 9.748], [2.612, 7.032, 13.328], [0.264, 9.635, 11.261], [3.973, 8.956, 5.784], [8.811, 4.326, 11.725], [6.451, 1.424, 6.703], [8.013, 1.905, 11.098], [4.519, 3.097, 14.116], [10.213, 9.863, 7.262], [10.16, 4.905, 11.043], [0.456, 3.638, 10.418], [1.187, 9.284, 5.184], [5.238, 5.8, 9.566], [2.543, 1.051, 12.236], [9.506, 5.06, 7.516], [9.586, 5.98, 9.95], [6.189, 3.473, 14.008], [5.422, 9.258, 8.102], [1.712, 4.614, 7.242], [3.032, 2.526, 6.509], [6.487, 8.022, 6.053], [5.645, 2.652, 5.991], [3.575, 5.909, 9.583], [9.346, 2.083, 5.965], [3.34, 6.514, 8.082], [2.411, 8.58, 6.056], [6.914, 4.845, 7.25], [6.591, 0.051, 12.285], [8.411, 7.38, 7.789], [0.506, 9.608, 9.665], [9.216, 10.037, 11.604], [1.958, 3.144, 10.044], [0.404, 7.352, 8.185], [8.251, 6.157, 5.466], [1.647, 2.975, 7.264], [6.047, 0.08, 5.9], [1.75, 6.944, 12.005], [5.942, 1.275, 8.236], [7.526, 3.452, 11.222], [10.173, 9.781, 5.641], [5.911, 10.419, 9.089], [8.738, 3.546, 5.482], [4.85, 0.096, 10.264], [0.667, 8.96, 8.206], [6.366, 3.647, 12.35], [0.729, 8.199, 11.801], [3.819, 0.092, 12.487], [2.429, 1.809, 13.681], [2.162, 4.075, 23.514], [9.159, 4.069, 23.52], [0.41, -0.067, 23.222], [0.415, 6.658, 24.615], [7.322, 7.593, 20.89], [7.082, 0.903, 19.828], [7.413, 5.184, 23.235], [8.973, -0.229, 19.666], [7.413, -0.065, 23.229], [5.664, 5.515, 25.046], [0.394, 2.655, 23.031], [3.911, 1.405, 24.615], [2.219, 3.841, 21.421], [2.16, 0.265, 25.032], [7.448, 8.894, 19.335], [5.659, 2.703, 25.0], [2.24, 9.099, 21.396], [2.17, 7.958, 24.978], [3.929, 7.907, 23.027], [0.406, 1.407, 24.614], [5.653, 8.943, 21.236], [3.92, 6.66, 24.614], [0.266, 4.176, 19.344], [9.166, 7.956, 24.992], [5.552, 6.353, 21.075], [2.166, 5.518, 25.038], [2.153, 2.705, 24.981], [5.665, 9.32, 23.51], [0.448, 7.857, 20.887], [9.162, 0.26, 25.04], [3.914, -0.065, 23.22], [5.67, 7.957, 24.99], [7.629, 2.505, 20.91], [5.616, 10.01, 19.364], [5.665, 4.069, 23.523], [5.693, 3.527, 21.3], [3.75, 2.506, 21.05], [6.16, 8.063, 14.857], [5.725, 4.884, 19.659], [5.656, 0.26, 25.038], [9.406, 1.446, 20.688], [2.015, 6.668, 20.835], [7.409, 1.406, 24.622], [9.158, 6.56, 21.096], [9.161, 9.319, 23.513], [2.041, 1.325, 21.318], [9.168, 5.513, 25.044], [3.919, 2.656, 23.034], [9.136, 0.059, 17.601], [3.917, 5.182, 23.23], [2.28, 0.052, 19.802], [2.835, 4.776, 17.317], [4.317, 0.744, 20.34], [7.516, 3.792, 19.389], [9.152, 2.703, 24.998], [7.407, 2.653, 23.037], [2.163, 9.324, 23.507], [9.059, 9.101, 21.36], [0.411, 5.181, 23.229], [3.747, 7.569, 20.841], [4.044, 3.339, 19.223], [2.631, 2.71, 17.923], [9.16, 3.887, 21.373], [0.452, 9.549, 19.591], [5.633, 9.781, 17.373], [0.542, 2.812, 20.808], [1.26, 1.868, 19.076], [0.409, 7.906, 23.029], [7.417, 6.66, 24.622], [9.151, 5.193, 19.61], [7.419, 7.904, 23.032], [9.172, 9.952, 15.183], [4.226, 6.794, 16.526], [0.864, 9.964, 16.494], [9.882, 9.771, 16.495], [2.801, 2.628, 15.901], [6.996, 2.283, 14.637], [4.019, 5.668, 17.538], [4.264, 0.749, 15.103], [6.77, -0.016, 15.267], [6.351, 4.965, 14.617], [4.951, 6.678, 13.324], [5.397, 4.883, 17.523], [3.553, 2.039, 14.741], [7.265, 6.261, 19.176], [10.429, 6.988, 17.446], [9.499, 5.799, 17.137], [3.692, 8.902, 19.232], [4.094, 6.21, 19.009], [1.3, 7.181, 16.925], [3.163, 0.761, 17.963], [7.042, 6.545, 16.484], [9.501, 8.213, 16.903], [10.33, 7.016, 18.998], [3.243, 9.173, 16.644]]}, "run_times": ["melt and quench of 2 cells with the learned potential PET-MAD, 64 runs (168 atoms): 2,144 to 7,727 s each on 4 vCPUs (AMD EPYC, Intel Xeon).", "r²SCAN relaxation, 127 runs (168 atoms): 392 to 2,006 s each on 16 vCPUs (AMD EPYC, Intel Xeon).", "HSE06 single point, 4 runs (168 atoms): 931 to 1,715 s each on 16 vCPUs (AMD EPYC, Intel Xeon)."]}